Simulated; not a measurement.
{"formula": "Cs2MgCrS4", "space_group": "Fddd", "property": "electric field gradients and quadrupole couplings", "method": {"name": "r²SCAN+rVV10", "program": "dft", "known_error": "In our tests on 74 crystals, none a known magnet or with a U, 83 quadrupole couplings lay typically 10% from the measured ones, but small ones can be far off, and in four salts with nearly degenerate d orbitals Fe's Mössbauer splittings were mostly 1.6 to 3 times too large."}, "notes": ["The gradients are for atoms at rest. Vzz is the tensor's principal value of largest size. A coupling is the size of eQVzz/h, for the isotope's tabulated quadrupole moment Q (Stone, IAEA, INDC(NDS)-0833, 2021).", "The gradients are those of the magnetic state, whose order, uneven filling of the orbitals or slight distortion can give a site a gradient or an asymmetry that the structure's symmetry forbids. Where it makes a site's atoms differ, the largest is given. An NQR line leaves out the hyperfine field of that order, which would split it.", "The remaining notes are on the crystal's structure and ground state.", "Without a U, the gap in r²SCAN+rVV10 of a compound with moments on an open d shell can be several times too narrow.", "r²SCAN+rVV10 can choose the wrong magnetic order, or give one to a crystal that really has none."], "caution": "Some of these results are doubtful; see the notes after them.", "values": {"sites": {"Cs": {"Vzz_1e21_V_per_m2": 8.53, "asymmetry": 0.69, "isotope": "133Cs", "quadrupole_coupling_size_MHz": 0.707, "highest_NQR_line_MHz": 0.144}, "Mg": {"Vzz_1e21_V_per_m2": -1.38, "asymmetry": 0.18, "Vzz_axis": "along a", "isotope": "25Mg", "quadrupole_coupling_size_MHz": 6.65, "highest_NQR_line_MHz": 1.98}, "Cr": {"Vzz_1e21_V_per_m2": -0.75, "asymmetry": 0.81, "isotope": "53Cr", "quadrupole_coupling_size_MHz": 2.72, "highest_NQR_line_MHz": 1.5}, "S": {"Vzz_1e21_V_per_m2": 4.54, "asymmetry": 0.38, "isotope": "33S", "quadrupole_coupling_size_MHz": 7.61, "highest_NQR_line_MHz": 3.9}}}, "structure": {"origin_choice": 2, "cell": {"a": 5.885, "b": 13.647, "c": 24.489}, "sites": [["Cs", "16g", 0.125, 0.125, 0.3008], ["Mg", "8a", 0.125, 0.125, 0.125], ["Cr", "8b", 0.125, 0.125, 0.625], ["S", "32h", 0.0959, 0.2824, 0.8246]], "relaxed_in": "r²SCAN+rVV10", "starting_structure": "a calculated one from the Alexandria database"}, "ground_state": {"method": "r²SCAN+rVV10", "program": "dft", "energy_above_hull_meV_per_atom": 73, "magnetic_order": "antiferromagnetic"}, "notes_on_the_results": {"notes": ["Where the asymmetry is near 1, Vzz's sign and axis say little."]}, "run_times": {"this_property": ["r²SCAN+rVV10 single point with electric field gradients (32 atoms, 60 k-points, spin-polarised): 2.0 min on 16 vCPUs (Intel Xeon)."]}}